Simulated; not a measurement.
{"formula": "Rh5Ga4Sn", "space_group": "P4/mmm", "property": "relaxed structure and formation energy", "method": {"name": "r²SCAN", "program": "dft", "known_error": "On alloys and other crystals with few anions or none in our tests, it missed measured formation enthalpies by 0.05 eV per atom and volumes by 1.5% on average. Its competing phases and elements may have used any of our builds. Put on one zero, their energies agreed within 0.13 meV per atom in nine of ten, but about one magnetic run in fifty ended in another state."}, "notes": ["A learned potential took the relaxation's first steps, and DFT finished it. No distortion of lower symmetry was looked for, except any that an order of spins or orbitals brings, so the crystal may be unstable against one.", "The values with spin–orbit coupling rest on a further run, with no atom moved. All the others leave it out.", "The hull is built from a list of measured and predicted phases of these elements, in the same method. Most of those were relaxed by a learned potential and then loosely by DFT, which in a few left the potential's cell as it was.", "In our tests the cohesive energies of 22 transition metals missed by 0.4 eV per atom on average, and a compound carries its elements' errors in proportion.", "The states at the Fermi level are averaged over about 0.1 eV.", "A label such as Rh1 counts that element's sites, in the structure's order.", "The formation energy is relative to fcc Rh, α-Ga and grey Sn.", "Our list of phases has no other structure of this formula, so none was compared.", "r²SCAN puts grey tin, the reference for Sn, about 0.1 eV per atom too far below white tin, the metal (against the real difference in Mehl et al., arXiv:2010.07168). So a metal's formation energy can be about 0.1 eV too high for each Sn atom, as our fit to measured intermetallics also finds, with a wide scatter. That changes its energy above the hull only where elemental Sn is a competing phase."], "structure": {"cell": {"a": 2.997, "c": 15.841}, "sites": [["Rh", "1a", 0, 0, 0], ["Rh", "2g", 0, 0, 0.1893], ["Rh", "2g", 0, 0, 0.3815], ["Ga", "2h", 0.5, 0.5, 0.0955], ["Ga", "2h", 0.5, 0.5, 0.2873], ["Sn", "1d", 0.5, 0.5, 0.5]], "relaxed_in": "r²SCAN", "before_relaxation": {"source": "a calculated one from the Alexandria database", "space_group": "P4/mmm", "cell": {"a": 3.032, "c": 16}, "sites": [["Rh", "1a", 0, 0, 0], ["Rh", "2g", 0, 0, 0.1898], ["Rh", "2g", 0, 0, 0.3822], ["Ga", "2h", 0.5, 0.5, 0.0956], ["Ga", "2h", 0.5, 0.5, 0.2878], ["Sn", "1d", 0.5, 0.5, 0.5]]}}, "values": {"formation_energy_eV_per_atom": -0.636, "energy_above_hull_meV_per_atom": 44, "cohesive_energy_eV_per_atom": 4.82, "band_gap_eV": 0.0, "states_at_fermi_level_per_eV_per_atom": 0.3, "unenhanced_sommerfeld_coefficient_mJ_per_K2_per_mol_of_atoms": 0.72, "density_g_per_cm3": 10.65, "volume_Å3_per_atom": 14.23, "magnetic_order": "none", "formation_energy_with_spin_orbit_eV_per_atom": -0.632, "band_gap_with_spin_orbit_eV": 0.0, "states_at_fermi_level_with_spin_orbit_per_eV_per_atom": 0.3, "dimensions_of_bonding": 3, "is_polar": false, "nearest_neighbours_Å": {"Rh–Ga": 2.59, "Rh–Sn": 2.83}, "neighbours": {"Rh1": "8 Ga at 2.60 Å and 6 Rh at 3.00 Å", "Rh2": "8 Ga (4 at 2.59 and 4 at 2.63 Å) and 6 Rh (5 at 3.00 and 1 at 3.04 Å)", "Rh3": "4 Ga at 2.59 Å, 4 Sn at 2.83 Å and 5 Rh (4 at 3.00 and 1 at 3.04 Å)", "Ga1": "8 Rh (4 at 2.59 and 4 at 2.60 Å) and 6 Ga (4 at 3.00, 1 at 3.03 and 1 at 3.04 Å)", "Ga2": "8 Rh (4 at 2.59 and 4 at 2.63 Å) and 5 Ga (4 at 3.00 and 1 at 3.04 Å)", "Sn": "8 Rh at 2.83 Å and 4 Sn at 3.00 Å"}, "shortest_distances_of_other_pairs_Å": {"Ga–Sn": 3.37}, "lowest_mixture_of_other_formulas": [{"formula": "RhGa", "space_group": "Pm-3m", "share_of_atoms": 0.8, "formation_energy_eV_per_atom": -0.727, "structure_is_from": "the Materials Project"}, {"formula": "RhSn", "space_group": "Pnma", "share_of_atoms": 0.2, "formation_energy_eV_per_atom": -0.488, "structure_is_by_analogy": true}], "energy_above_that_mixture_meV_per_atom": 44}, "notes_on_the_results": {"notes": ["The RhSn in the mixture lies 27 meV per atom below a measured form, which is in space group P2_13 (COD 1538742).", "No lower state came from starting with parallel or opposed spins."]}, "run_times": {"relaxation_and_ground_state": ["The learned potential PET-MAD, first guess at the structure, which DFT may not use (10 atoms): 11 s on 4 vCPUs (AMD EPYC).", "r²SCAN single point, 7 runs (10 atoms): from 13 s (288 k-points, light settings) to 27 s (288 k-points, spin-polarised, light settings) on 4 vCPUs (AMD EPYC), summing to 2.4 min.", "r²SCAN single point, 4 runs (20 atoms, 144 k-points, spin-polarised, light settings): 10 to 20 s each on 16 vCPUs (AMD EPYC), summing to 60 s.", "r²SCAN relaxation (10 atoms, 324 k-points, 6 steps): 10 s on 16 vCPUs (AMD EPYC).", "r²SCAN single point with band energies (10 atoms, 324 k-points, bands at 169 k-points): 10 s on 16 vCPUs (AMD EPYC).", "r²SCAN single point with density of states (10 atoms, 162 k-points, 1,296-point k-mesh for the density of states): 24 s on 4 vCPUs (AMD EPYC).", "r²SCAN+SOC single point with density of states (10 atoms, 162 k-points, 1,296-point k-mesh for the density of states): 23 s on 16 vCPUs (AMD EPYC).", "Together these used 40 vCPU-minutes."]}}